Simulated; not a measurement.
{"formula": "Mg14GaAl", "space_group": "P-6m2", "property": "optical response and colour of a metal", "method": {"name": "r²SCAN", "program": "dft", "known_error": "In our tests on 21 metals, its reflectance near 633 nm missed the measured one by 4 percentage points in the median, but by 19 to 28 in copper, TiN and AuAl₂, and in an earlier test by 38 in VN."}, "notes": ["The spectrum is that of independent particles, without local fields or spin–orbit coupling. The free electrons' damping isn't calculated, but taken as 0.1 eV. The transitions between bands are smeared by 0.1 eV, and their lifetimes, which would smooth peaks and dips, are left out.", "A reflectance is a flat surface's at normal incidence, and the colour is that of its mirror reflection in daylight. They and ε are means over polarisations. The film is free-standing and has that mean ε, and the sunlight is AM1.5G. The sphere is far smaller than the wavelength, and a value for a range is a mean over photon energy.", "The lowest plasmon is taken as the first energy at which ε₁ rises through zero with an ε₂ under 2, or under 5 if that zero is sharp. The strongest peak of energy loss can lie far higher. Over 8 eV ε₁ often grazes zero, so the plasmon can be many eV wide, and another zero could have counted. Its energy hasn't been tested against measurement."], "caution": "The crystal's structure or ground state is in some doubt; see the notes after the results.", "structure": {"cell": {"a": 6.256, "c": 10.157}, "sites": [["Mg", "2g", 0, 0, 0.2504], ["Mg", "3j", 0.8339, 0.1661, 0], ["Mg", "3k", 0.8335, 0.1665, 0.5], ["Mg", "6n", 0.4976, 0.5024, 0.2494], ["Ga", "1c", "1/3", "2/3", 0], ["Al", "1d", "1/3", "2/3", 0.5]], "relaxed_in": "r²SCAN", "starting_structure": "a calculated one from the Materials Project"}, "values": {"unscreened_plasma_energy_of_free_electrons_eV": 5.88, "least_unscreened_plasma_energy_over_polarisations_eV": 5.75, "polarisation_of_plasmon_and_onset": "none, as they are those of the mean ε", "lowest_plasmon_eV": 11.5, "interband_onset_eV": null, "reflectance_percent": {"450 nm": 89, "550 nm": 89, "633 nm": 89, "650 nm": 89}, "permittivity_at_633_nm": {"ε1": -34, "ε2": 13}, "interband_ε2": {"0.5 eV": 157, "0.75 eV": 149, "1 eV": 66, "1.25 eV": 51, "1.5 eV": 33, "2 eV": 12, "3 eV": 3.3, "5 eV": 0.6}, "plasmonic_quality_−ε1/ε2_at_633_nm": 2.6, "colour_CIELAB": {"L*": 96, "a*": 0, "b*": 0, "C*": 0}, "sunlight_absorbed_by_an_opaque_piece_percent": 12, "daylight_through_a_10_nm_film_percent": 20, "width_of_hyperbolic_range_eV": 0.0, "absorption_of_a_small_sphere_in_water_um2_per_um3": {"400 to 700 nm": 4.7, "700 to 1350 nm": 1.3}, "mean_interband_ε2_from_800_to_2500_nm": 87}, "ground_state": {"method": "r²SCAN", "program": "dft", "energy_above_hull_meV_per_atom": 29, "magnetic_order": "none"}, "notes_on_the_results": {"notes": ["The free electrons' plasma energy is 5.88 eV (5.7 across c and 6.1 along c). With the transitions between bands, the lowest plasmon lies at 11.50 eV, where the mean ε₁ rises through zero and ε₂, with the free electrons' part, is 0.06.", "The mean ε₂ of the transitions between bands is already over 1 at 0.3 eV, the lowest energy that is looked at, so no onset is given. But it falls under 1 higher up. Counting only energies below 5 eV, it stays there longest from 4.31 eV, and that stretch lasts up to 20 eV, as far as is looked. A clear window, in which it stays under 1 just above the plasmon, is looked for only where the plasmon lies under 5 eV.", "The absorption of a small sphere of it in water has no strong, clear peak between 0.5 and 5 eV, but rises to 225 μm² per μm³ by 5 eV. The sphere's plasmon needs ε₁ near −3.5 and a small ε₂.", "The remaining notes are on the crystal's structure and ground state.", "Learned potentials relaxed some other structures of this formula and put them higher, and DFT didn't calculate them, so one may still be lower."]}, "run_times": {"this_property": ["r²SCAN single point with independent-particle optics (16 atoms, 245 k-points, 182 bands, k·p interpolation between the k-points): 3.0 min on 4 vCPUs (AMD EPYC)."]}}